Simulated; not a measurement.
{"formula": "KCoSbF6", "space_group": "P3", "property": "band gap", "method": {"name": "HSE06, without phonons or spin–orbit coupling, but for the values that name the coupling", "program": "our DFT code", "known_error": "In our tests on 44 magnetic insulators of 3d metals, HSE06 missed the measured gap, mostly an edge of absorption, by 0.7 eV on average, and was usually too wide."}, "notes": ["The least direct gap is taken within one spin.", "HSE06's band edges were sought on its k-mesh, at points where the ground state's bands lie at or near their edges, and where its own levels pointed to a narrower gap. So a place that symmetry doesn't fix is usually taken from those bands, and is only rough.", "Excitations within a partly filled d shell can absorb light far below this gap.", "That is with the moments along c, and is only an estimate, since a magnet's band edges may be other states in the two methods.", "Coordinates of k are in the reciprocal axes of the conventional cell.", "The remaining notes are on the crystal's structure and ground state.", "r²SCAN+U can choose the wrong magnetic order, or give one to a crystal that really has none."], "caution": "The crystal's structure or ground state is in some doubt; see the notes after the results.", "values": {"band_gap_eV": 4.81, "gap_type": "indirect", "valence_top_at": "near k = (0.33, 0.33, 0.39)", "conduction_bottom_at": "Γ", "least_direct_gap_eV": 4.9, "least_direct_gap_at": "near k = (0.33, 0.33, 0.04)", "band_gap_with_spin_orbit_eV": 4.8, "sizes_of_the_largest_moments_within_atomic_spheres_μB": {"Co": 2.62}}, "structure": {"cell": {"a": 5.795, "c": 4.605}, "sites": [["K", "1a", 0, 0, 0], ["Co", "1b", "1/3", "2/3", 0.3816], ["Sb", "1c", "2/3", "1/3", 0.4722], ["F", "3d", 0.063, 0.333, 0.5763], ["F", "3d", 0.4445, 0.405, 0.1727]], "relaxed_in": "r²SCAN+U (U = 2.3 eV on Co)", "starting_structure": "a calculated one from the Alexandria database"}, "ground_state": {"method": "r²SCAN+U", "program": "our DFT code", "energy_above_hull_meV_per_atom": 77, "band_gap_eV": 3.74, "band_gap_with_spin_orbit_eV": 3.73, "magnetic_order": "ferromagnetic", "kind_of_order_is_decided_in_this_method": false}, "repeats": [{"of": "a hybrid functional", "report": ["VASP repeated HSE06 on the ground state's structure, at the same band edges, and found a gap of 1.07 eV. It ran on a coarse k-mesh. Its gap is corrected by the change in our DFT code's from that mesh to a finer one, which is under 0.01 eV and is included in that figure.", "Moments in HSE06: Co 2.64 (2.61 before) μB, with a net moment of 3.00 μB per formula unit."], "run_times": {"this_calculation": ["Our DFT code, HSE06 single point with band energies (9 atoms, 24 k-points, bands at 3 k-points, spin-polarised): 29 s on 16 vCPUs (Intel Xeon)."]}}], "notes_on_the_results": {"notes": ["Both edges belong to the minority spin.", "The gap with spin–orbit coupling is HSE06's, less the 0.01 eV that the coupling takes from the gap in r²SCAN+U on this structure.", "The remaining notes are on the crystal's structure and ground state.", "The magnetic order is undecided, since the lowest states are too close to rank with confidence.", "The gap depends on the order: in r²SCAN+U and on the same k-points, another state, with opposed spins and no net moment, has a gap that is 0.18 eV wider."]}, "run_times": {"this_property": ["Our DFT code, HSE06 single point with band energies (9 atoms, 4×4×4 k-mesh, bands at 2 k-points, spin-polarised): 42 s on 16 vCPUs (Intel Xeon)."]}}